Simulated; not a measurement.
{"molecule": "MnS", "what": "The cross section and rate for the ionisation of manganese monosulfide by electrons, with its polarisability, in the gas", "formula": "MnS", "about": "Each species is calculated as one molecule in vacuum, in its lowest form found. Molecules are chosen to fill series, and some have never been made.", "series": ["The ions of MS, in the gas"], "method": {"structure": "The lowest form found of the neutral, a sextet, from starts that the learned potential OrbMol-v2 proposed. It was relaxed in ωB97X-D3(BJ), in PySCF.", "cross_section": "The binary-encounter-Bethe (BEB) model of Kim and Rudd (Phys. Rev. A 50, 3954), a formula with no fitted constant, on the binding and kinetic energies of Hartree–Fock orbitals from PySCF 2.15.1. Those are in def2-TZVP. The level with the largest share (96%) of the orbital that ωB97X-D3(BJ)'s ion lacks is moved to ωB97M-V's vertical ionisation energy, as is any that lies above that, and the others keep Hartree–Fock's energies, which are often too deep. The rates depend strongly on those levels, so they're rougher than the peak. It's the total over all the ions that a collision gives, but leaves out excitation followed by autoionisation. Orbitals of like energies are listed together. Atoms beyond Ne have that basis uncontracted, and SBKJC core potentials, after Huo and Kim (Chem. Phys. Lett. 319, 576). Ionisation from those cores is left out.", "on_G₀W₀'s_levels": "The same sum, on ωB97X-D3(BJ)'s orbitals in that basis, with their binding energies from PySCF's G₀W₀ (density-fitted, by analytic continuation), and with no level moved. Each estimates a band of the photoelectron spectrum, without spin–orbit coupling, though beyond about 20 eV a real band often breaks up into satellites. Levels that DFT puts deeper than 40 eV only keep DFT's energies, and are marked so. A level's make-up is Löwdin's, in the free atoms' orbitals. Each spin has levels of its own, which only roughly stand for the ion's multiplets.", "dipole_and_polarisability": "ωB97M-V without its VV10 term, in PySCF, with all electrons in x2c-TZVPPall and diffuse functions. The polarisability is the electronic part alone, from the dipole in small static fields."}, "checks_against_measurements": ["On 1 measured peak cross section of a transition metal's compound, BEB on Hartree–Fock's levels is off by 0.30 Å² (2.0%), but that is too few to judge. BEB on G₀W₀'s levels is off by 9.7%.", "The rates, and the cross sections away from the peak, aren't checked.", "On 23 measured first photoelectron bands of transition metals' compounds (mostly closed shells), G₀W₀ is off by a mean of 0.25 eV (2.6%) and at most 0.7 eV, which passes the limit of 5% that was set beforehand. Their deeper levels aren't checked.", "On 16 measured polarisabilities (of hydrides, halides, three metallocenes and OsO4), ωB97M-V is off by a mean of 0.31 Å³ (3.6%), which passes the limit of 6% that was set beforehand, as do its trends. It had no case like this one, so this counts as unchecked."], "doubts": ["Some of these results are doubtful; see the notes after them."], "vertical_ionisation_energy_eV": {"ωB97M-V": 8.02, "PBE0-D3(BJ)": 8.14, "r²SCAN-D4": 8.28, "B2GP-PLYP-D3(BJ)": 8.06, "CCSD(T)": 8.16}, "Hartree–Fock_orbitals_[binding_eV,kinetic_eV,electrons]": [[8.6, 13.2, 1], [8.8, 22.2, 2, "moved to the ionisation energy"], [9.5, 19.1, 2], [12.0, 24.5, 1], [17.1, 150.3, 1], [17.9, 171.1, 4], [22.4, 28.4, 1], [24.2, 14.4, 1], [61.5, 92.0, 3], [75.8, 94.5, 3], [100.4, 50.3, 1], [112.4, 51.2, 1]], "BEB_cross_section_Å²": {"10 eV": 0.864, "12 eV": 2.08, "15 eV": 3.7, "20 eV": 5.55, "30 eV": 7.54, "50 eV": 8.55, "70 eV": 8.39, "100 eV": 7.76, "200 eV": 5.9, "500 eV": 3.45, "1000 eV": 2.1}, "its_peak": {"eV": 53, "Å²": 8.56}, "BEB_rate_coefficient_for_Maxwellian_electrons_m³_per_s": {"kT = 2 eV": {"value": 9.9e-16, "with_the_methods'_highest_and_lowest_ionisation_energies": [8.9e-16, 9.9e-16]}, "kT = 3 eV": {"value": 5.4e-15, "with_the_methods'_highest_and_lowest_ionisation_energies": [5.1e-15, 5.4e-15]}, "kT = 5 eV": {"value": 2.4e-14, "with_the_methods'_highest_and_lowest_ionisation_energies": [2.3e-14, 2.4e-14]}, "kT = 10 eV": {"value": 8.8e-14, "with_the_methods'_highest_and_lowest_ionisation_energies": [8.5e-14, 8.8e-14]}}, "on_G₀W₀'s_levels": {"G₀W₀_levels_[binding_eV,kinetic_eV,electrons,make-up]": [[8.1, 30.4, 2, "92% S 3p"], [8.4, 30.9, 2, "81% S 3p"], [9.3, 23.3, 1, "48% S 3p, 43% Mn 4s"], [9.7, 31.9, 1, "75% S 3p"], [12.4, 152.8, 3, "91% Mn 3d"], [12.6, 170.7, 2, "100% Mn 3d"], [18.9, 14.9, 1, "88% S 3s"], [19.0, 17.5, 1, "86% S 3s"], [55.9, 91.9, 3, "100% Mn 3p", "DFT's"], [62.0, 93.8, 3, "100% Mn 3p", "DFT's"], [88.8, 50.1, 1, "99% Mn 3s", "DFT's"], [94.4, 50.9, 1, "99% Mn 3s", "DFT's"]], "BEB_cross_section_Å²": {"10 eV": 0.86, "12 eV": 2.04, "15 eV": 3.65, "20 eV": 5.63, "30 eV": 7.93, "50 eV": 9.25, "70 eV": 9.26, "100 eV": 8.74, "200 eV": 6.83, "500 eV": 4.06, "1000 eV": 2.49}, "its_peak": {"eV": 59, "Å²": 9.32}, "BEB_rate_coefficient_for_Maxwellian_electrons_m³_per_s": {"kT = 2 eV": 9.7e-16, "kT = 3 eV": 5.4e-15, "kT = 5 eV": 2.4e-14, "kT = 10 eV": 9.1e-14}, "agreement": "Its first level, at 8.07 eV, is 1% above ωB97M-V's vertical ionisation energy. Its peak is 9% above that on Hartree–Fock's levels, and its rate at kT = 3 eV is 1% below theirs."}, "in_ωB97M-V": {"dipole_moment_D": 6.63, "mean_polarisability_Å³": 10.1}, "atoms_in_ωB97X-D3(BJ)_Å": "Mn 0.000 0.000 0.000; S -1.712 0.624 0.923", "notes_on_the_results": {"doubts": ["In ωB97M-V, MnS⁺ at the neutral's structure is a mixture of spins (⟨S²⟩ is 6.79, against 6.00 for a pure quintet), and no energy is corrected for that."]}, "run_times": ["ωB97X-D3(BJ) relaxations of a neutral species, with its vibrations, and its single points in four functionals and with spin–orbit coupling, and its ions at that structure, its Hartree–Fock orbitals and its dipole in small fields, in PySCF (2 atoms): 158 s on 4 vCPUs (AMD EPYC).", "ωB97X-D3(BJ) single points of a neutral and its cation, with the neutral's Hartree–Fock orbitals and G0W0 levels, in PySCF (2 atoms): 26 s on 4 vCPUs (AMD EPYC)."]}